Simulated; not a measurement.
{"formula": "NaCuCoF5", "space_group": "P-1", "property": "band gap", "method": {"name": "HSE06, without phonons or spin–orbit coupling", "program": "dft", "known_error": "In our tests on 44 magnetic insulators of 3d metals, HSE06 missed the measured gap, mostly an edge of absorption, by 0.7 eV on average, and was usually too wide."}, "notes": ["The least direct gap is taken within one spin.", "Excitations within a partly filled d shell can absorb light far below this gap.", "Coordinates of k are in the reciprocal axes of the conventional cell.", "The remaining notes are on the crystal's structure and ground state.", "r²SCAN+U can choose the wrong magnetic order, or give one to a crystal that really has none.", "With a U, an order of the d orbitals can distort a crystal far more than it really does."], "values": {"band_gap_eV": 3.18, "gap_type": "between opposite spins", "valence_top_at": "zone-boundary point k = (0.5, −0.5, 0)", "conduction_bottom_at": "zone-boundary point k = (0.5, −0.5, 0.5)", "least_direct_gap_eV": 3.92, "least_direct_gap_at": "Γ", "sizes_of_the_largest_moments_within_atomic_spheres_μB": {"Co": 2.63, "Cu": 0.82}}, "structure": {"cell": {"a": 5.31, "b": 5.915, "c": 7.301, "alpha": 105.72, "beta": 91.66, "gamma": 115.71}, "sites": [["Na", "2i", 0.3482, 0.6941, 0.2675], ["Cu", "2i", 0.3912, 0.7634, 0.775], ["Co", "1a", 0, 0, 0], ["Co", "1b", 0, 0, 0.5], ["F", "2i", 0.0349, 0.677, 0.8667], ["F", "2i", 0.21, 0.0248, 0.2571], ["F", "2i", 0.2621, 0.85, 0.5724], ["F", "2i", 0.2902, 0.3621, 0.639], ["F", "2i", 0.4223, 0.2134, 0.9878]], "relaxed_in": "r²SCAN+U (U = 2.3 eV on Co)", "starting_structure": "a calculated one from the Alexandria database"}, "ground_state": {"method": "r²SCAN+U", "program": "dft", "energy_above_hull_meV_per_atom": 39, "band_gap_eV": 1.14, "magnetic_order": "ferrimagnetic"}, "notes_on_the_results": {"notes": ["The valence top is in the minority spin, and the conduction bottom in the other.", "The remaining notes are on the crystal's structure and ground state.", "The crystal's relaxation began in space group C2/c with 16 atoms in the primitive cell, and didn't keep that symmetry."]}, "run_times": {"this_property": ["HSE06 single point with band energies (16 atoms, 48 k-points, bands at 5 k-points, spin-polarised): 1.9 min on 16 vCPUs (Intel Xeon)."]}}